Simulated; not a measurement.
{"formula": "MnSiO3", "space_group": "P2_1/c", "property": "the elastic constants, and the bulk, shear and Young's moduli", "method": {"name": "small strains, starting from the crystal as relaxed in r²SCAN", "program": "VASP 6.6.1", "run_in": "r²SCAN", "as_run": ["VASP strained the relaxed crystal, in r²SCAN."], "in_general": "The cell is strained slightly along each independent direction, its atoms are relaxed, and the elastic constants are read from the stresses, in the ground state's own method and magnetic order. The moduli are Hill's means for a dense polycrystal at 0 K. They say how a perfect crystal gives at first, and nothing of when it yields or breaks. Our DFT code, VASP or ABINIT gives the forces and stresses, and our own scripts fit the constants to them. Outside our DFT code they also relax the atoms, and they correct VASP's stress for its cutoff."}, "notes": ["VASP strained the relaxed crystal, in r²SCAN."], "caution": "Some of these results are doubtful; see the notes after them.", "values": {"bulk_modulus_in_GPa": null, "shear_modulus_in_GPa": null, "Young's_modulus_in_GPa": null}, "structure": {"cell": {"a": 9.546, "b": 9.273, "c": 5.328, "beta": 102.35}, "sites": [["Mn", "4e", 0.2492, 0.0033, 0.4853], ["Mn", "4e", 0.2491, 0.6455, 0.4882], ["Si", "4e", 0.0512, 0.1663, 0.7951], ["Si", "4e", 0.4532, 0.1641, 0.2357], ["O", "4e", 0.1023, 0.216, 0.0985], ["O", "4e", 0.1231, 0.6617, 0.7724], ["O", "4e", 0.1295, 0.0173, 0.7548], ["O", "4e", 0.3728, 0.6639, 0.2017], ["O", "4e", 0.3795, 0.0078, 0.2267], ["O", "4e", 0.3953, 0.2498, 0.4648]], "relaxed_in": "r²SCAN", "starting_structure": "a measured one from the Crystallography Open Database"}, "notes_on_the_results": {"notes": ["Stiffness: a strain of about 1% moves atoms by up to 0.32 Å, too far for the stresses to be taken as linear in it, so there are no reliable elastic constants. The crystal is very soft along that motion, or unstable. Atoms of the site O6 move furthest, one of them roughly along [01−1], under the strain ε₅ = −1.5%, ε₆ = +1.5% (x along a and y in the plane of a and b).", "A linear fit to the stresses all the same gives, in GPa, C₁₁ = 182, C₁₂ = 71.7, C₁₃ = 66.7, C₂₂ = 101, C₂₃ = 32.0, C₃₃ = 122, C₄₄ = 54.9, C₅₅ = 58.4, C₆₆ = 52.7, C₁₅ = −18.6, C₂₅ = −4.1, C₃₅ = −35.2, C₄₆ = −8.2 (atoms relaxed under strains of about 1%, x along a and y in the plane of a and b). Hill's mean of those gives a bulk modulus of 74.0 GPa and a shear modulus of 45.5 GPa. These numbers may be far off, and don't count as results."]}, "run_times": {"this_calculation": ["The learned potential PET-OMat, finite-difference Hessian to precondition DFT's relaxation, 9 runs (40 atoms): 18 to 26 s each on 4 vCPUs (AMD EPYC), summing to 3.2 min.", "VASP, r²SCAN relaxation in a fixed cell for the elastic constants, 9 runs (40 atoms, 54 k-points, spin-polarised): from 52 min (3 steps) to 5.7 h (15 steps) on 32 vCPUs (AMD EPYC), summing to 23 h.", "Together these used 745 vCPU-hours."]}}